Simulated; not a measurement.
{"defect": "one of the stack's own Si–Si bonds", "passivant": "F", "place": "1.6 Å into the Si₀.₇₅Ge₀.₂₅ from interface 1, strained Si₀.₇₅Ge₀.₂₅(001) under SiO₂", "stack": "SiO₂ on strained Si₀.₇₅Ge₀.₂₅(001)", "series": ["the passivants of one bond (at Si89–Si104, one of the stack's own Si–Si bonds) in a stack of SiO₂ on strained Si₀.₇₅Ge₀.₂₅(001), by the passivant"], "model": "The clean cell has 208 atoms and is 10.9 × 10.9 Å in the plane. It repeats 18 Å of Si₀.₇₅Ge₀.₂₅ and 12 Å of amorphous SiO₂, with no vacuum. In the plane the Si₀.₇₅Ge₀.₂₅ has r²SCAN's lattice constant of Si (a = 5.444 Å). The alloy is ordered, but its atoms that bond to the film's anions are all Si, and so are those that bear H. Its band edges are those of a 16-atom cell of another order, which in r²SCAN lay within 0.06 eV (about 10% of the gap) of the mean of six random 64-atom ones. The film is one small, fully bonded network of about 2.2 g/cm³, which stands in for the glass. The channel's atoms with one, two and three bonds to O number 2, 5 and 2 at interface 1, and 2, 5 and 0 at interface 2. The cell has the bonds of a model of SiO₂ on Si(001). That is one of 48 networks that were annealed by switching bonds under a model of springs, with six H atoms on chosen sorts of site. The learned potential PET-MAD relaxed the lowest, and r²SCAN chose among eight for a low energy, a clean gap, a small field in the channel and a usual density. The cell was aged until 47 anneals and pushes with PET-MAD proposed nothing that r²SCAN put 0.01 eV lower. r²SCAN then relaxed its atoms and its period. A real interface has many local structures, and this is only one. The disorder of so small a cell leaves a built-in field of about 0.5 V/nm in the film, in HSE06, which shifts its levels with depth. The alloy's order has two planes of pure Si and two of half Ge in turn, which a trend with depth will follow. The three planes beside interface 2 have no Ge.", "method": "Plane-wave PAW DFT in our DFT code, with waves that fade out about a cutoff of 510 eV and end at 561, the one k-point (¼, ¼, ¼) and 0.01 eV of Gaussian smearing. The meta-GGA r²SCAN and the screened hybrid HSE06 each relaxed all the atoms, at a fixed lattice. The learned potential PET-MAD, which knows no charge, relaxed 44 starts of the bare defect and 48 with the passivant, and proposed their forms. Rough neutral single points, and then the relaxed states' orbitals, suggested which charges could be stable with the Fermi level between about -1.6 and 2.5 eV on HSE06's scale below. No charge past ±4 was tried, nor past ±2 in a cell that differs from the clean one only by an O atom or an added H. r²SCAN relaxed the likeliest forms, and any that were built by rule, with the charge +2, +1 or 0 when bare and +1, 0 or −1 with the passivant. In each charge that the bare defect or the passivated one held, it also relaxed any new form among the lowest two that another learned potential found from those forms and 32 or more distortions. For the bare and the passivated defect that search had two rounds, whose starts and forms are counted together, repeats included. The second had more and other distortions, and handed up to twice as many forms to r²SCAN. HSE06 relaxed the lowest of them, and further starts. Each charge's lowest state was then solved again with a free spin and a search for lower electronic states. A charge counts only if it stays at the defect, and its periodic images are removed by this study's own solution of Komsa and Pasquarello's model for layered dielectrics. The single points are only of the charges that HSE06 holds. So small a cell can't show a shallow level. A layer's band edges are calculated apart, in the same functional on a k-mesh, and lined up by the potential at its inner atoms. They are the bulk material's, and lack a thin layer's confinement, though a monolayer's are those of the lone sheet. A crystal's have r²SCAN's shift from spin–orbit coupling, which nothing else has, and a glass's lie in the tails of its bands. No energy has vibrations or temperature.", "known_errors": "Against 10 measured activation energies of H₂'s reaction with dangling bonds and of the H's loss, with zero-point terms, HSE06 was 0.35 eV off on average (16% of their size). That missed our marks, but beat predicting no change between like cases. The others' mean misses were: HISS 0.36 eV (17%), r²SCAN 0.39 eV (18%). At the Si and Ge of a channel, its barriers counted from H₂ in the gas were on average 0.33 eV too low (21%), and its energies to free an H atom 0.48 eV too high (18%). Some of the measured barriers count from H₂ dissolved in the oxide, which could move that first error by 0.1 eV (6%) either way. Those are all in Si, SiGe, SiC or SiO₂, and no other material's, passivant's or step's energy was checked. r²SCAN's anharmonic X–H stretches were on average 2.6% from 12 measured ones, some of them on free surfaces. That failed our check, as it did no better between like cases than predicting no change. Against 10 measured levels of dangling bonds at Si and SiC under SiO₂, HSE06 was 0.58 eV off on average (28% of the gap). That failed our check, as it did no better between like cases than predicting no change. On Si its +1/0 levels were on average 0.31 eV too low (28%), and its 0/−1 levels 0.13 eV too high (12%). On SiC those of a C adatom over a second-layer C, which may not be the measured centre, were 2.01 eV too high (62%). Against 46 measured levels of main-group defects in bulk crystals, placed in the middle of such stacks' channels, HSE06 gave a value for 43, and was 0.13 eV off on average (7% of the gap). That missed our marks, but beat predicting no change between like cases. Against 24 measured levels of transition metals placed likewise, HSE06 was 0.18 eV off on average (13% of the gap). That passed our check. Against 9 measured levels in insulators, which are less surely assigned, HSE06 gave a value for 7, and was 0.54 eV off on average (8% of the insulator's calculated gap), mostly too low. That missed our marks, but beat predicting no change between like cases. Against 36 measured valence offsets at insulators, HSE06 was 0.73 eV off on average (36% of their size), mostly too low. That missed our marks, but beat predicting no change between like cases. HSE06's isotropic hyperfine couplings were a median of 22% from 9 measured ones. That missed our marks, but beat predicting no change between like cases. A 4×4 k-mesh moved r²SCAN's formation energies of seven defects by up to 0.03 eV (about 1%) in a stack on Si that is 12 Å wide, and a Si vacancy's by 0.18 eV (about 5%) in one of 11 Å. The search for forms had one round unless the method says two, and it can miss a lower one, above all in a glass. After one round, a harder search put some charge over 0.1 eV lower in r²SCAN in 18 of 70 random defects, by 0.55 eV on average (19% of those formation energies) and up to 1.3. After two, a third round did so in 8 of 50 others, by 0.47 eV on average (23% of those formation energies) and up to 1.0. A state with fewer than two unpaired electrons had our DFT code's light search for lower electronic states, and its standard one lowered none of 180 such states. In 139 defects, VASP's r²SCAN levels on the same structures differed by 0.02 eV on average (0.8% of the first layer's HSE06 gap). In 73 cases drawn at random, a wider search from another seed found a passivated form over 0.1 eV lower in r²SCAN for 21, by up to 3.44 eV (74% of its binding energy). In 69 cases, VASP's r²SCAN binding energy on the same structures differed by 0.03 eV on average (0.5%).", "notes": ["The lone interstitial: In HSE06's charge +1 it brings the new bonds Si55–F209 and Si64–F209. In HSE06's charge −1 it brings the new bond Si40–F209.", "Bare: At a level outside the gap of Si₀.₇₅Ge₀.₂₅, one of the two charges would in time give its carrier to those bands. It stays at the defect here, since this thin cell's gap is wider or its own atoms hold it.", "With the passivant: In charge 0 it lies 0.4 Å into the Si₀.₇₅Ge₀.₂₅ from interface 1, strained Si₀.₇₅Ge₀.₂₅(001) under SiO₂.", "With the passivant: In charge −1 it lies 0.5 Å into the Si₀.₇₅Ge₀.₂₅ from interface 1, strained Si₀.₇₅Ge₀.₂₅(001) under SiO₂."], "conventions": "Edges, levels and orbitals count from each functional's own valence edge of Si₀.₇₅Ge₀.₂₅, where that layer comes nearest to the bare defect, though a lone interstitial inside that layer counts from the edge at its own place. A built-in field makes that edge vary with depth, which moves any energy that changes the charge. A binding energy is what it takes to remove the passivant, and a reaction energy is negative where passivation gives energy off. An energy at an edge or at mid-gap has the Fermi level there in Si₀.₇₅Ge₀.₂₅, and each defect in its lowest held charge. Atoms keep their numbers in the clean stack, added ones follow those, and z runs across the layers. Each near atom is at its periodic image nearest the defect, so a bond may cross the cell's edge. An IAO charge is an atom's charge in our DFT code's intrinsic atomic orbitals.", "band_edges_eV": {"HSE06": {"Si₀.₇₅Ge₀.₂₅": {"valence": 0.0, "conduction": 0.91}, "amorphous SiO₂": {"valence": -3.74, "conduction": 3.73}}, "HISS": {"Si₀.₇₅Ge₀.₂₅": {"valence": 0.0, "conduction": 1.17}, "amorphous SiO₂": {"valence": -4.26, "conduction": 4.28}}, "TASK": {"Si₀.₇₅Ge₀.₂₅": {"valence": 0.0, "conduction": 0.84}, "amorphous SiO₂": {"valence": -3.56, "conduction": 4.93}}, "r²SCAN": {"Si₀.₇₅Ge₀.₂₅": {"valence": 0.0, "conduction": 0.57}, "amorphous SiO₂": {"valence": -3.14, "conduction": 3.22}}, "G₀W₀ from HSE06, in the bulk crystal, on HSE06's scale, with no like correction to the defect's levels": {"known_error": "G₀W₀'s edges aren't shown to be better than the hybrids'. It has no vertex terms or vibrations, its gap of Si is 1.41 eV, or 26% over the 1.12 measured at room temperature, and a start from r²SCAN made seven crystals' gaps 6 to 15% narrower.", "Si₀.₇₅Ge₀.₂₅": {"valence": -0.55, "conduction": 0.63}}}, "binding_energy_eV": {"against a free F atom": {"with both in charge +1": {"HSE06": 5.3, "HISS": 5.51, "r²SCAN": 5.49}, "with both in charge 0": {"HSE06": 3.33, "HISS": 3.31, "r²SCAN": 3.67}, "at the valence edge": {"HSE06": 4.18, "HISS": 4.49, "r²SCAN": 4.17}, "at mid-gap": {"HSE06": 3.73, "HISS": 3.9, "r²SCAN": 3.88}, "at the conduction edge": {"HSE06": 3.91, "HISS": 3.95, "r²SCAN": 4.11}}, "against interstitial F, as found at one place 8.4 Å into the Si₀.₇₅Ge₀.₂₅": {"at the valence edge, where HSE06 gives that the charge +1": {"HSE06": 1.16, "r²SCAN": 1.14}, "at mid-gap, where HSE06 gives that the charge +1": {"HSE06": 1.16, "r²SCAN": 1.14}, "at the conduction edge, where HSE06 gives that the charge −1": {"HSE06": 1.12, "r²SCAN": 1.19}}}, "reaction_energy_at_mid-gap_eV": {"exchanging atoms with F₂ molecules": {"HSE06": -2.95, "HISS": -3.25, "r²SCAN": -3.03}, "from HF, giving off 1/2 H₂": {"HSE06": -0.04, "HISS": -0.21, "r²SCAN": -0.21}}, "effect on the gap of Si₀.₇₅Ge₀.₂₅": {"bare, it is neutral across the gap; with the passivant, it has a deep level in the gap": ["HSE06", "HISS", "TASK", "r²SCAN"]}, "lowest_held_charges_as_the_Fermi_level_rises_through_that_gap": {"bare": {"HSE06": ["0"], "HISS": ["0"], "TASK": ["0"], "r²SCAN": ["0"]}, "passivated": {"HSE06": ["+1", "−1"], "HISS": ["+1", "−1"], "TASK": ["+1", "−1"], "r²SCAN": ["+1", "−1"]}}, "charge_transition_levels_eV": {"bare": {"+2/+1, which are never the lowest together in HSE06": {"HSE06": -0.3, "HISS": -0.19, "TASK": -0.76, "r²SCAN": -0.55}, "+2/0": {"HSE06": -0.71, "HISS": -0.61, "TASK": -1.23, "r²SCAN": -0.93}, "+1/0, which are never the lowest together in HSE06": {"HSE06": -1.12, "HISS": -1.02, "TASK": -1.71, "r²SCAN": -1.32}}, "passivated": {"+1/0, which are never the lowest together in HSE06": {"HSE06": 0.85, "HISS": 1.17, "TASK": 0.48, "r²SCAN": 0.5}, "+1/−1": {"HSE06": 0.59, "HISS": 0.86, "TASK": 0.27, "r²SCAN": 0.31}, "0/−1, which are never the lowest together in HSE06": {"HSE06": 0.33, "HISS": 0.54, "TASK": 0.06, "r²SCAN": 0.12}}}, "agreement_of_the_functionals": {"spread_of_the_binding_energy_at_mid-gap": "0.17 eV, or 5% of HSE06's binding energy", "all_give_the_reaction_with_the_elements_one_sign": true}, "bare_at_mid-gap_in_HSE06": [{"charge": "0", "net_spin_moment_mu_B": 0, "atoms": [{"atom": "Si89", "bonds_angstrom": {"O107": 1.637, "Si83": 2.313, "Si104": 2.333, "Si86": 2.338}, "bond_angles_degrees": [101.9, 103.6, 106.2, 111.6, 112.7, 119.8], "iao_charge": 0.47, "iao_charge_in_the_clean_stack": 0.47}, {"atom": "Si104", "bonds_angstrom": {"O196": 1.64, "O144": 1.649, "Si96": 2.308, "Si89": 2.333}, "bond_angles_degrees": [104.4, 107.1, 107.2, 108.5, 109.8, 119.6], "iao_charge": 1.03, "iao_charge_in_the_clean_stack": 1.03}], "distances_across_the_defect_angstrom": {"Si89–Si104": 2.33}, "largest_move_of_a_host_atom_angstrom": {"within 5 Å": 0.0, "beyond": 0.01}, "included_correction_for_periodic_images_eV": 0.0}], "passivated_in_HSE06": [{"charge": "+1", "net_spin_moment_mu_B": 0, "atoms": [{"atom": "F209", "bonds_angstrom": {"Si104": 1.79, "Si89": 1.837}, "bond_angles_degrees": [135.9], "iao_charge": -0.47}, {"atom": "Si89", "bonds_angstrom": {"O107": 1.593, "F209": 1.837, "Si83": 2.292, "Si86": 2.302}, "bond_angles_degrees": [98.1, 105.4, 105.9, 112.4, 113.9, 118.4], "iao_charge": 0.97, "iao_charge_in_the_clean_stack": 0.47}, {"atom": "Si104", "bonds_angstrom": {"O196": 1.604, "O144": 1.607, "F209": 1.79, "Ge103": 2.33}, "bond_angles_degrees": [96.6, 96.7, 108.3, 110.1, 120.2, 120.6], "iao_charge": 1.43, "iao_charge_in_the_clean_stack": 1.03}, {"atom": "Ge95", "bonds_angstrom": {"Si84": 2.366, "Si85": 2.374, "Si98": 2.381, "Si96": 2.42}, "bond_angles_degrees": [95.9, 101.9, 102.6, 107.3, 114.6, 134.6], "iao_charge": -0.22, "iao_charge_in_the_clean_stack": -0.18}, {"atom": "Ge103", "bonds_angstrom": {"Si104": 2.33, "Si105": 2.367, "Si96": 2.392, "Si125": 2.418}, "bond_angles_degrees": [92.3, 107.0, 107.0, 109.8, 115.9, 121.8], "iao_charge": -0.37, "iao_charge_in_the_clean_stack": -0.24}, {"atom": "Si96", "bonds_angstrom": {"Ge103": 2.392, "Si87": 2.402, "Si88": 2.404, "Ge95": 2.42}, "bond_angles_degrees": [97.8, 107.5, 108.2, 108.5, 109.5, 124.2], "iao_charge": 0.06, "iao_charge_in_the_clean_stack": -0.08}], "distances_across_the_defect_angstrom": {"Si89–Si104": 3.36}, "new_bonds_angstrom": {"Si89–F209": 1.84, "Ge95–Si96": 2.42, "Ge103–Si104": 2.33, "Si104–F209": 1.79}, "broken_bonds_angstrom": {"Si89–Si104": 3.36, "Ge95–Ge103": 3.63, "Si96–Si104": 3.41}, "largest_move_of_a_host_atom_angstrom": {"within 5 Å": 1.09, "beyond": 0.41}, "included_correction_for_periodic_images_eV": 0.06, "near_atoms_angstrom": {"Si104": [-0.15, -0.01, 0.28], "F209": [0.64, 0.03, -1.33], "O196": [1.16, -0.44, 1.11], "O144": [-0.64, 1.52, 0.28], "Ge103": [-1.69, -1.75, 0.38], "Si89": [1.8, 1.15, -2.2], "Si131": [1.8, -1.81, 1.77], "Si101": [-1.76, 2.58, -0.37], "O107": [2.47, 1.82, -0.92], "Si96": [-1.53, -2.15, -1.98], "O191": [0.75, -3.05, 1.8], "Si87": [-2.27, -0.18, -3.13], "O174": [-3.35, 0.57, 1.89], "Si125": [-0.86, -3.34, 2.0], "Si105": [-3.73, -0.83, 1.13], "Si97": [2.58, 3.23, -0.1], "O179": [0.39, 0.2, 4.25], "Si88": [0.46, -2.93, -3.09], "Si86": [0.48, 2.59, -3.41], "O169": [-1.93, 1.37, 3.92], "Si122": [-0.4, 1.62, 4.3], "Si83": [3.26, -0.21, -3.34], "O201": [-1.1, -3.13, 3.58], "Ge95": [-3.26, -3.84, -2.14], "Si85": [-2.12, 5.3, -3.28], "Si84": [-4.92, -2.75, -3.42], "Si98": [-4.75, -4.86, -0.59]}}, {"charge": "0", "net_spin_moment_mu_B": 1, "atoms": [{"atom": "F209", "bonds_angstrom": {"Si104": 1.636}, "iao_charge": -0.55}, {"atom": "Si89", "bonds_angstrom": {"O107": 1.635, "Si83": 2.322, "Si86": 2.328, "Si96": 2.449}, "bond_angles_degrees": [104.3, 104.5, 106.3, 111.5, 114.1, 116.2], "iao_charge": 0.6, "iao_charge_in_the_clean_stack": 0.47}, {"atom": "Si104", "bonds_angstrom": {"F209": 1.636, "O196": 1.641, "O144": 1.643, "Si96": 2.467, "Ge103": 2.611}, "iao_charge": 1.4, "iao_charge_in_the_clean_stack": 1.03}, {"atom": "Ge103", "bonds_angstrom": {"Si105": 2.409, "Si125": 2.444, "Ge95": 2.558, "Si104": 2.611}, "bond_angles_degrees": [90.4, 91.5, 108.5, 109.4, 115.0, 138.0], "iao_charge": -0.27, "iao_charge_in_the_clean_stack": -0.24}, {"atom": "Si96", "bonds_angstrom": {"Si87": 2.348, "Si88": 2.363, "Si89": 2.449, "Si104": 2.467}, "bond_angles_degrees": [90.6, 106.6, 106.8, 108.4, 113.3, 127.0], "iao_charge": -0.06, "iao_charge_in_the_clean_stack": -0.08}], "distances_across_the_defect_angstrom": {"Si89–Si104": 3.5}, "new_bonds_angstrom": {"Si89–Si96": 2.45, "Ge103–Si104": 2.61, "Si104–F209": 1.64}, "broken_bonds_angstrom": {"Si89–Si104": 3.5, "Si96–Ge103": 3.38}, "largest_move_of_a_host_atom_angstrom": {"within 5 Å": 1.33, "beyond": 0.4}, "hirshfeld_spins": {"Ge103": 0.27, "Si96": 0.21, "Si104": 0.1, "Si89": 0.06}, "hyperfine_couplings_MHz": [{"atom": "Si96", "isotope": "Si-29", "isotropic": -158.0, "principal_values": [-224.4, -126.9, -122.8]}, {"atom": "F209", "isotope": "F-19", "isotropic": 51.1, "principal_values": [19.9, 20.5, 113.0]}, {"atom": "Ge103", "isotope": "Ge-73", "isotropic": -58.4, "principal_values": [-91.4, -42.8, -41.2]}, {"atom": "Si104", "isotope": "Si-29", "isotropic": 68.5, "principal_values": [49.3, 74.8, 81.6]}], "localised_orbitals": [{"eV": 0.57, "spin": "down", "filling": 0.0, "share_on_the_near_atoms": 0.69, "largest_shares": {"Ge103": 0.21, "Si96": 0.19, "Si104": 0.08, "Si89": 0.06}}], "included_correction_for_periodic_images_eV": 0.0}, {"charge": "−1", "net_spin_moment_mu_B": 0, "atoms": [{"atom": "F209", "bonds_angstrom": {"Si104": 1.678}, "iao_charge": -0.58}, {"atom": "Si89", "bonds_angstrom": {"O107": 1.644, "Si83": 2.315, "Si86": 2.321, "Si96": 2.383}, "bond_angles_degrees": [104.9, 105.4, 105.8, 111.0, 113.8, 116.0], "iao_charge": 0.57, "iao_charge_in_the_clean_stack": 0.47}, {"atom": "Si104", "bonds_angstrom": {"O196": 1.668, "F209": 1.678, "O144": 1.681, "Si96": 2.393, "Ge103": 2.474}, "iao_charge": 1.31, "iao_charge_in_the_clean_stack": 1.03}, {"atom": "Si96", "bonds_angstrom": {"Si87": 2.345, "Si88": 2.357, "Si89": 2.383, "Si104": 2.393}, "bond_angles_degrees": [96.7, 107.2, 107.7, 107.8, 111.4, 124.2], "iao_charge": -0.16, "iao_charge_in_the_clean_stack": -0.08}, {"atom": "Ge103", "bonds_angstrom": {"Si105": 2.368, "Si125": 2.408, "Si104": 2.474, "Ge95": 2.57}, "bond_angles_degrees": [95.0, 95.3, 107.5, 109.6, 113.4, 133.6], "iao_charge": -0.36, "iao_charge_in_the_clean_stack": -0.24}], "distances_across_the_defect_angstrom": {"Si89–Si104": 3.57}, "new_bonds_angstrom": {"Si89–Si96": 2.38, "Ge103–Si104": 2.47, "Si104–F209": 1.68}, "broken_bonds_angstrom": {"Si89–Si104": 3.57, "Si96–Ge103": 3.5}, "largest_move_of_a_host_atom_angstrom": {"within 5 Å": 1.36, "beyond": 0.42}, "included_correction_for_periodic_images_eV": 0.05}], "higher_forms_with_the_passivant": {"charge +1": {"HSE06": [{"eV_higher": 0.2, "net_spin_moment_mu_B": 0, "new_bonds_angstrom": {"Si89–F209": 1.8, "Si104–F209": 1.71}, "broken_bonds_angstrom": {"Si89–Si104": 3.25}}], "r²SCAN": [{"eV_higher": 0.15, "net_spin_moment_mu_B": 0, "new_bonds_angstrom": {"Si89–F209": 1.81, "Si104–F209": 1.72}, "broken_bonds_angstrom": {"Si89–Si104": 3.24}}, {"eV_higher": 0.76, "net_spin_moment_mu_B": 0, "new_bonds_angstrom": {"Si104–F209": 1.61}, "broken_bonds_angstrom": {"Si89–Si104": 3.23, "Si96–Ge103": 2.87}}, {"eV_higher": 0.85, "net_spin_moment_mu_B": 0, "new_bonds_angstrom": {"Si96–F209": 1.81, "Si104–F209": 1.73}, "broken_bonds_angstrom": {"Si96–Si104": 3.4}}, {"eV_higher": 1.24, "net_spin_moment_mu_B": 0, "new_bonds_angstrom": {"Si89–F209": 1.71, "Si96–F209": 1.87, "Ge103–Si104": 2.38}, "broken_bonds_angstrom": {"Si89–Si104": 4.16, "Si96–Ge103": 3.4}}]}, "charge 0": {"HSE06": [{"eV_higher": 0.05, "net_spin_moment_mu_B": 1, "new_bonds_angstrom": {"Si104–F209": 1.62}, "broken_bonds_angstrom": {"Si89–Si104": 3.21}}], "r²SCAN": [{"eV_higher": 0.06, "net_spin_moment_mu_B": 1, "new_bonds_angstrom": {"Si104–F209": 1.62}, "broken_bonds_angstrom": {"Si89–Si104": 3.22}}, {"eV_higher": 0.23, "net_spin_moment_mu_B": 1, "new_bonds_angstrom": {"Si104–F209": 1.62}, "broken_bonds_angstrom": {"Si89–Si104": 2.96}}]}, "charge −1": {"r²SCAN": [{"eV_higher": 0.36, "net_spin_moment_mu_B": 0, "new_bonds_angstrom": {"Si104–F209": 1.67}}, {"eV_higher": 0.48, "net_spin_moment_mu_B": 0, "new_bonds_angstrom": {"Si89–Si96": 2.38, "Ge103–Si104": 2.43, "Si105–F209": 1.72}, "broken_bonds_angstrom": {"Si89–Si104": 3.53, "Si96–Ge103": 3.72}}]}}, "run_times": ["r²SCAN relaxation in our DFT code, 16 runs (208 atoms): 37 to 334 s each on 16 vCPUs (AMD EPYC, Intel Xeon).", "search of the defect's forms with the learned potential PET-MAD, 6 runs (208 to 209 atoms): 174 to 334 s each on 16 vCPUs (AMD EPYC).", "r²SCAN single point with a search for lower states in our DFT code, 7 runs (208 atoms): 97 to 326 s each on 16 vCPUs (AMD EPYC, Intel Xeon).", "r²SCAN rough single points on the proposed forms in our DFT code, 14 runs (208 to 209 atoms): 49 to 134 s each on 16 vCPUs (AMD EPYC, AMD EPYC 9755, Intel Xeon, Intel Xeon 6975P-C).", "relaxations with a learned potential, and not DFT, 16 runs (208 to 209 atoms): 3 to 13 s each on one shared H100.", "HSE06 relaxation in our DFT code, 2 runs (208 atoms): 221 to 522 s each on 16 vCPUs (AMD EPYC, Intel Xeon).", "HSE06 single point with a search for lower states in our DFT code, 6 runs (208 to 209 atoms): 30 to 34 s each on one H100.", "HSE06 relaxation in our DFT code, 3 runs (208 atoms): 15 to 25 s each on one H200.", "HSE06 single point with a search for lower states in our DFT code, 3 runs (208 atoms): 27 to 33 s each on one H200.", "HISS single point with a search for lower states in our DFT code, 4 runs (208 atoms): 42 to 58 s each on one H200.", "TASK single point with a search for lower states in our DFT code, 4 runs (208 atoms): 90 to 202 s each on 16 vCPUs (AMD EPYC, Intel Xeon).", "r²SCAN relaxation in our DFT code, 46 runs (208 to 209 atoms): 10 to 20 s each on one H100.", "r²SCAN single point with a search for lower states in our DFT code, 5 runs (209 atoms): 11 to 13 s each on one H100.", "HSE06 relaxation in our DFT code, 11 runs (209 atoms): 14 to 32 s each on one H100.", "HISS single point with a search for lower states in our DFT code, 3 runs (209 atoms): 45 to 46 s each on one H100.", "TASK single point with a search for lower states in our DFT code, 3 runs (209 atoms): 11 to 14 s each on one H100."]}